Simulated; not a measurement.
{"material": "amorphous Ge₀.₉Ti₀.₁O₂ on monolayer WS₂", "family": "amorphous insulators on monolayer channels", "design": {"channel": "WS2", "host": "Ge", "guest": "Ti", "share": 0.1, "nitrogen": 0}, "what": "one periodic stack of amorphous Ge₀.₉Ti₀.₁O₂ and monolayer WS₂, with two interfaces", "formula": "Ti4W12Ge37H8O86S24", "method": "A stack is periodic, with one perfect trigonal prismatic sheet of 12 formula units between the two faces of a film of the insulator. The film was melted and quenched alone by the learned potential PET-MAD, with every mass set to 25 u, and four hydrogens on each face, which extra anions balance (two H₂O in an oxide). Restraints kept it within 21 Å, the anions apart, and each hydrogen on an anion near its face. That potential, with D3's dispersion, laid the sheet on the film and set the stack's height. Then r²SCAN+rVV10 relaxed its atoms for up to about eight steps at Γ, and r²SCAN at one other k-point lined up the sheet and the film's middle by the potentials at their atoms. The insulator's edges are medians over 6 cells of the glass alone, which PET-MAD quenched and r²SCAN relaxed. They are from PBE0 with 1/ε∞ of exact exchange, in one snapshot of PET-MAD's zero-point and 300 K vibrations. The sheet is cut from the 2H crystal, as r²SCAN+rVV10 relaxes that. Its edges are the free sheet's in HSE06, each moved as spin–orbit coupling moves r²SCAN's. The code is our DFT code, but for the crystal, the spin–orbit shifts and the glass's ε∞, which are VASP's.", "check_against_measurements": {"summary": "This method failed its check, against 20 barriers for holes by photoemission on MoS₂ and WS₂ of one or more layers. A change of insulator was 1.31 eV off (root mean square), where 0.5 was allowed and predicting no change gives 1.28. The values were 1.0 eV off, and the worst, one each of TiO₂ and ZnO, 2.5 eV. Three changes of channel on silica were 0.95 eV off, against 0.57. Six conduction edges by internal photoemission were from 0.4 eV too low to 1.4 eV too high. These figures are from before hydrogen was tethered to the anions in the melt. The channel's gap, which the barrier for electrons subtracts, is unchecked, as are the density, the permittivity and the bonds.", "properties": {}}, "caveats": ["The barriers rest on the dipoles of the film's faces, which the potential and the assumed amount of hydrogen set, and the standard errors leave that out. The potential feels no long-range field, and nothing keeps a film unpolarised. So a stack's barriers are for the film's middle, between faces whose own can differ by 2 eV. An insulator that is grown on a sheet may meet it quite differently, and its screening of the sheet's gap isn't included.", "A stack has a gap if r²SCAN gives it over 0.3 eV at its one k-point. The others are averaged in, and the mean is unsound if they are the majority.", "By our own rule, a cell is partly crystallised if its cations' strongest Bragg peak is over half a perfect crystal's. Glassy ones have 0.15 to 0.4 of it, and some lie between.", "The hybrid's gaps of these glasses can miss those of real films by about 2 eV either way. Silica's is 9.9 eV against a measured 8.9 (Afanas'ev and Stesmans, 2000).", "The quick quench leaves defects in some films, such as molecules of water, or silicon with under four anions."], "this_stack": {"electron_barrier_ev": 0.558, "hole_barrier_ev": 4.096, "r2scan_gap_at_one_k_point_ev": 1.975}, "mean_of_all_stacks": {"electron_barrier_ev": 0.272, "hole_barrier_ev": 4.384, "percent_with_a_gap": 100.0}, "partly_crystallised": false, "strongest_bragg_peak_of_the_cations": 0.221, "closest_pair_across_without_hydrogen": {"atoms": "S–O", "angstrom": 2.88}, "hydrogens_on_no_anion": 0, "oxygens_with_two_or_more_hydrogens": 0, "quench_ps": 15.3, "structure_from_learned_potential": {"lattice_angstrom": [[10.97, 0.0, 0.0], [-5.485, 9.5, 0.0], [0.0, 0.0, 27.356]], "sites_fractional": [["W", 0.1711, 0.6582, 0.059], ["S", 0.838, 0.3246, 0.0022], ["S", 0.8367, 0.325, 0.1162], ["W", 0.3377, 0.9921, 0.0593], ["S", 0.0039, 0.6582, 0.0024], ["S", 0.004, 0.6573, 0.116], ["W", 0.1712, 0.158, 0.06], ["S", 0.8387, 0.8264, 0.0025], ["S", 0.8372, 0.8241, 0.1167], ["W", 0.3387, 0.4919, 0.0584], ["S", 0.0039, 0.1578, 0.004], ["S", 0.0041, 0.1593, 0.1171], ["W", 0.5043, 0.8254, 0.0592], ["S", 0.1697, 0.491, 0.0017], ["S", 0.1736, 0.4924, 0.1152], ["W", 0.5044, 0.3253, 0.059], ["S", 0.1706, 0.9915, 0.0026], ["S", 0.1707, 0.9908, 0.1167], ["W", 0.6708, 0.6586, 0.059], ["S", 0.3365, 0.3232, 0.0018], ["S", 0.3385, 0.3265, 0.1162], ["W", 0.8368, 0.991, 0.0602], ["S", 0.5051, 0.6598, 0.0016], ["S", 0.5041, 0.6584, 0.1161], ["W", 0.6705, 0.1583, 0.0594], ["S", 0.3371, 0.8253, 0.0021], ["S", 0.3369, 0.825, 0.1163], ["W", 0.837, 0.4909, 0.0592], ["S", 0.5043, 0.1584, 0.0022], ["S", 0.504, 0.1592, 0.1165], ["W", 0.0041, 0.8248, 0.0595], ["S", 0.6716, 0.492, 0.0017], ["S", 0.6709, 0.4922, 0.1161], ["W", 0.0042, 0.3253, 0.0597], ["S", 0.672, 0.9922, 0.0024], ["S", 0.6703, 0.992, 0.1168], ["Ge", 0.5563, 0.3971, 0.3284], ["O", 0.7934, 0.5514, 0.6795], ["Ti", 0.2436, 0.6579, 0.7003], ["Ge", 0.2597, 0.8805, 0.8635], ["Ge", 0.1514, 0.4422, 0.8018], ["O", 0.7702, 0.244, 0.8385], ["O", 0.7848, 0.9972, 0.8256], ["O", 0.8873, 0.8123, 0.2958], ["O", 0.1822, 0.0031, 0.2743], ["O", 0.3445, 0.3951, 0.6584], ["O", 0.038, 0.7222, 0.2348], ["O", 0.7137, 0.779, 0.4341], ["Ge", 0.9573, 0.6685, 0.6524], ["O", 0.1592, 0.6298, 0.4613], ["O", 0.7911, 0.2855, 0.6626], ["O", 0.4629, 0.5676, 0.5728], ["O", 0.3143, 0.4977, 0.8329], ["O", 0.9525, 0.142, 0.5875], ["Ge", 0.8233, 0.1911, 0.4732], ["O", 0.0372, 0.2621, 0.6844], ["O", 0.7921, 0.0563, 0.4313], ["Ge", 0.4889, 0.0234, 0.3879], ["O", 0.2052, 0.522, 0.7446], ["O", 0.3328, 0.6422, 0.6473], ["O", 0.5758, 0.5135, 0.2801], ["O", 0.5661, 0.6804, 0.3481], ["Ge", 0.077, 0.6035, 0.3452], ["O", 0.67, 0.8656, 0.5662], ["O", 0.0399, 0.2595, 0.7967], ["O", 0.2155, 0.1975, 0.3443], ["Ge", 0.8991, 0.8731, 0.4342], ["Ge", 0.7179, 0.0999, 0.8005], ["Ge", 0.4816, 0.6016, 0.806], ["O", 0.7079, 0.3836, 0.5817], ["O", 0.3358, 0.0015, 0.3593], ["Ti", 0.016, 0.1081, 0.8371], ["O", 0.6522, 0.7946, 0.2497], ["O", 0.4784, 0.2496, 0.8247], ["O", 0.0999, 0.7688, 0.3352], ["O", 0.4589, 0.2361, 0.2969], ["O", 0.536, 0.0139, 0.8026], ["O", 0.9219, 0.0326, 0.2303], ["O", 0.1125, 0.79, 0.9001], ["O", 0.1705, 0.4234, 0.5806], ["O", 0.7571, 0.778, 0.746], ["Ge", 0.0053, 0.1192, 0.6452], ["O", 0.6412, 0.697, 0.8405], ["Ge", 0.6345, 0.6988, 0.5847], ["O", 0.6628, 0.7014, 0.6481], ["O", 0.4655, 0.2207, 0.6402], ["Ge", 0.78, 0.8344, 0.8069], ["O", 0.9791, 0.9827, 0.4852], ["Ge", 0.9494, 0.5369, 0.24], ["O", 0.9755, 0.7644, 0.4331], ["O", 0.1994, 0.1635, 0.8395], ["O", 0.8479, 0.9885, 0.6701], ["Ge", 0.5636, 0.7592, 0.403], ["O", 0.8925, 0.3921, 0.7446], ["O", 0.967, 0.994, 0.3846], ["O", 0.232, 0.6104, 0.3628], ["O", 0.4846, 0.071, 0.4477], ["O", 0.7143, 0.1211, 0.5226], ["Ge", 0.1638, 0.0805, 0.4903], ["Ge", 0.5652, 0.2138, 0.5917], ["O", 0.4663, 0.4041, 0.3815], ["O", 0.4253, 0.6456, 0.4417], ["O", 0.2688, 0.1721, 0.4402], ["O", 0.7399, 0.6561, 0.5487], ["Ge", 0.2883, 0.2988, 0.3979], ["Ge", 0.0776, 0.2668, 0.5476], ["O", 0.7636, 0.4914, 0.8098], ["Ge", 0.876, 0.0879, 0.3732], ["O", 0.4658, 0.1734, 0.538], ["Ge", 0.8125, 0.5463, 0.5544], ["O", 0.9552, 0.9136, 0.8238], ["Ge", 0.3083, 0.1373, 0.7999], ["O", 0.6015, 0.3135, 0.7323], ["O", 0.9579, 0.5258, 0.3947], ["O", 0.9819, 0.4881, 0.2981], ["O", 0.0272, 0.4688, 0.2015], ["O", 0.2562, 0.9596, 0.8073], ["O", 0.3811, 0.0118, 0.9026], ["O", 0.2026, 0.3863, 0.4204], ["O", 0.0822, 0.6424, 0.6801], ["O", 0.5125, 0.4876, 0.7706], ["O", 0.3013, 0.1796, 0.7393], ["O", 0.7205, 0.4296, 0.3458], ["Ge", 0.2993, 0.1074, 0.3209], ["O", 0.5883, 0.0701, 0.6078], ["Ge", 0.5371, 0.6497, 0.286], ["O", 0.9278, 0.2627, 0.3612], ["Ge", 0.5913, 0.3901, 0.7873], ["Ge", 0.2493, 0.5663, 0.4238], ["Ti", 0.3284, 0.2286, 0.6738], ["O", 0.3143, 0.7674, 0.8378], ["O", 0.2176, 0.9572, 0.5027], ["O", 0.7718, 0.9913, 0.3233], ["Ge", 0.0506, 0.8289, 0.2844], ["O", 0.159, 0.1108, 0.6454], ["Ge", 0.7635, 0.3939, 0.7031], ["O", 0.9884, 0.148, 0.8984], ["Ge", 0.4143, 0.8425, 0.7847], ["Ge", 0.3257, 0.502, 0.615], ["O", 0.6365, 0.1556, 0.3588], ["Ge", 0.8149, 0.9144, 0.2755], ["Ge", 0.8872, 0.2515, 0.7085], ["O", 0.9628, 0.8247, 0.6679], ["O", 0.4939, 0.7412, 0.7712], ["O", 0.7794, 0.2998, 0.4402], ["O", 0.3691, 0.5989, 0.2628], ["Ge", 0.6023, 0.9761, 0.5583], ["O", 0.765, 0.1015, 0.7398], ["Ge", 0.8685, 0.4283, 0.8377], ["O", 0.8762, 0.5298, 0.4978], ["O", 0.7739, 0.4612, 0.2237], ["O", 0.9638, 0.6403, 0.5904], ["O", 0.8784, 0.4947, 0.8976], ["Ge", 0.8039, 0.8172, 0.6849], ["O", 0.4366, 0.8939, 0.529], ["O", 0.5066, 0.875, 0.3846], ["O", 0.9956, 0.2897, 0.4964], ["Ti", 0.7919, 0.3202, 0.3744], ["O", 0.1974, 0.2107, 0.5336], ["O", 0.333, 0.8309, 0.7292], ["O", 0.0506, 0.505, 0.8312], ["Ge", 0.399, 0.0187, 0.5035], ["Ge", 0.9934, 0.6211, 0.4513], ["H", 0.3798, 0.6663, 0.238], ["H", 0.0841, 0.4423, 0.2207], ["H", 0.7214, 0.4968, 0.2416], ["H", 0.0201, 0.0694, 0.2383], ["H", 0.0471, 0.6932, 0.8908], ["H", 0.0674, 0.1923, 0.9204], ["H", 0.796, 0.501, 0.9054], ["H", 0.456, 0.0863, 0.8838]]}, "structure_after_r2scan": {"lattice_angstrom": [[10.97, 0.0, 0.0], [-5.485, 9.5, 0.0], [0.0, 0.0, 27.356]], "sites_fractional": [["W", 0.1886, 0.6296, 0.0617], ["S", 0.8553, 0.2961, 0.0042], ["S", 0.8546, 0.2962, 0.1193], ["W", 0.3549, 0.9628, 0.0619], ["S", 0.0218, 0.63, 0.0045], ["S", 0.0214, 0.6295, 0.1187], ["W", 0.1899, 0.1296, 0.0624], ["S", 0.8558, 0.7972, 0.0044], ["S", 0.8545, 0.7956, 0.1196], ["W", 0.3558, 0.4628, 0.0612], ["S", 0.0231, 0.1296, 0.006], ["S", 0.0223, 0.1302, 0.1194], ["W", 0.5217, 0.7965, 0.0616], ["S", 0.1882, 0.4628, 0.0041], ["S", 0.191, 0.4635, 0.1184], ["W", 0.5217, 0.2961, 0.0615], ["S", 0.1883, 0.963, 0.0048], ["S", 0.1886, 0.9624, 0.1198], ["W", 0.6887, 0.6303, 0.0615], ["S", 0.3548, 0.2951, 0.0041], ["S", 0.3565, 0.2973, 0.1192], ["W", 0.8544, 0.9622, 0.0623], ["S", 0.5222, 0.6304, 0.004], ["S", 0.5217, 0.6295, 0.1189], ["W", 0.6888, 0.1297, 0.0618], ["S", 0.3549, 0.7966, 0.0043], ["S", 0.3549, 0.7958, 0.1192], ["W", 0.8549, 0.4625, 0.0616], ["S", 0.522, 0.1292, 0.0045], ["S", 0.522, 0.1299, 0.1191], ["W", 0.0216, 0.7966, 0.062], ["S", 0.6884, 0.4631, 0.0042], ["S", 0.6878, 0.4631, 0.1185], ["W", 0.0219, 0.2972, 0.0621], ["S", 0.689, 0.9631, 0.0044], ["S", 0.6877, 0.9626, 0.1194], ["Ge", 0.566, 0.4071, 0.3274], ["O", 0.7813, 0.5581, 0.6796], ["Ti", 0.2278, 0.6571, 0.6998], ["Ge", 0.2397, 0.8874, 0.8637], ["Ge", 0.1325, 0.4468, 0.8021], ["O", 0.7483, 0.2484, 0.8358], ["O", 0.7584, 0.0, 0.8251], ["O", 0.89, 0.8215, 0.2842], ["O", 0.1894, 0.0145, 0.2726], ["O", 0.3459, 0.404, 0.658], ["O", 0.0607, 0.731, 0.2358], ["O", 0.7206, 0.785, 0.4306], ["Ge", 0.9465, 0.6747, 0.6535], ["O", 0.1604, 0.6316, 0.4642], ["O", 0.7707, 0.2874, 0.6622], ["O", 0.4588, 0.5801, 0.5723], ["O", 0.2964, 0.5057, 0.8326], ["O", 0.9515, 0.1515, 0.5858], ["Ge", 0.8334, 0.2024, 0.4712], ["O", 0.0252, 0.2729, 0.6825], ["O", 0.8038, 0.0641, 0.4317], ["Ge", 0.4975, 0.0392, 0.3862], ["O", 0.1872, 0.5206, 0.7439], ["O", 0.3314, 0.6505, 0.6491], ["O", 0.5882, 0.5291, 0.2813], ["O", 0.5424, 0.6776, 0.3488], ["Ge", 0.0829, 0.6257, 0.3471], ["O", 0.6721, 0.8759, 0.5616], ["O", 0.0194, 0.2644, 0.7974], ["O", 0.2227, 0.2083, 0.3431], ["Ge", 0.9056, 0.8796, 0.4342], ["Ge", 0.6988, 0.1051, 0.7977], ["Ge", 0.4617, 0.6094, 0.8043], ["O", 0.707, 0.3964, 0.5839], ["O", 0.343, 0.0091, 0.3565], ["Ti", 0.9973, 0.1149, 0.8387], ["O", 0.6435, 0.8025, 0.2509], ["O", 0.462, 0.2609, 0.8243], ["O", 0.0854, 0.7823, 0.3373], ["O", 0.4664, 0.2467, 0.2958], ["O", 0.5169, 0.0252, 0.7954], ["O", 0.9088, 0.0651, 0.2357], ["O", 0.086, 0.7967, 0.8967], ["O", 0.1695, 0.4311, 0.5819], ["O", 0.737, 0.7882, 0.7441], ["Ge", 0.0016, 0.1313, 0.6444], ["O", 0.6212, 0.7033, 0.8384], ["Ge", 0.6332, 0.7086, 0.5809], ["O", 0.6701, 0.7131, 0.6435], ["O", 0.4607, 0.2233, 0.6394], ["Ge", 0.7599, 0.8426, 0.8056], ["O", 0.9833, 0.9911, 0.4852], ["Ge", 0.9704, 0.5457, 0.2412], ["O", 0.9799, 0.7695, 0.4372], ["O", 0.1809, 0.1695, 0.8394], ["O", 0.8446, 0.9974, 0.6681], ["Ge", 0.5677, 0.7691, 0.4029], ["O", 0.8749, 0.3952, 0.7434], ["O", 0.9784, 0.9999, 0.3845], ["O", 0.2431, 0.6457, 0.3656], ["O", 0.4923, 0.1015, 0.444], ["O", 0.7247, 0.139, 0.5212], ["Ge", 0.1679, 0.0938, 0.4895], ["Ge", 0.5665, 0.2231, 0.5917], ["O", 0.4769, 0.4097, 0.3815], ["O", 0.4318, 0.658, 0.4433], ["O", 0.2719, 0.1901, 0.4402], ["O", 0.7248, 0.6549, 0.5421], ["Ge", 0.2967, 0.3137, 0.3957], ["Ge", 0.081, 0.2773, 0.5474], ["O", 0.748, 0.4988, 0.8075], ["Ge", 0.8834, 0.0905, 0.3729], ["O", 0.475, 0.1905, 0.5365], ["Ge", 0.8062, 0.5551, 0.5534], ["O", 0.9352, 0.9223, 0.8224], ["Ge", 0.2921, 0.1454, 0.8002], ["O", 0.583, 0.3223, 0.7309], ["O", 0.9642, 0.5365, 0.3958], ["O", 0.9934, 0.5008, 0.3019], ["O", 0.0563, 0.4789, 0.2065], ["O", 0.2409, 0.968, 0.8068], ["O", 0.3576, 0.0186, 0.9032], ["O", 0.2104, 0.4044, 0.4143], ["O", 0.0645, 0.6286, 0.675], ["O", 0.4943, 0.496, 0.7688], ["O", 0.2881, 0.1883, 0.7391], ["O", 0.7304, 0.4384, 0.3443], ["Ge", 0.3057, 0.1179, 0.3193], ["O", 0.5872, 0.076, 0.6048], ["Ge", 0.5328, 0.6537, 0.2861], ["O", 0.9339, 0.2631, 0.3578], ["Ge", 0.5743, 0.3997, 0.7862], ["Ge", 0.2575, 0.5829, 0.4238], ["Ti", 0.3259, 0.2358, 0.6738], ["O", 0.3007, 0.7789, 0.8383], ["O", 0.227, 0.9742, 0.5006], ["O", 0.7659, 0.9776, 0.3285], ["Ge", 0.0566, 0.8406, 0.2815], ["O", 0.1548, 0.1224, 0.6454], ["Ge", 0.7464, 0.3985, 0.7027], ["O", 0.9611, 0.1519, 0.8983], ["Ge", 0.3916, 0.8502, 0.7835], ["Ge", 0.3255, 0.5126, 0.616], ["O", 0.6462, 0.1652, 0.356], ["Ge", 0.8094, 0.9227, 0.2743], ["Ge", 0.8726, 0.2569, 0.707], ["O", 0.9609, 0.8311, 0.6746], ["O", 0.4703, 0.7474, 0.7693], ["O", 0.7918, 0.3094, 0.4367], ["O", 0.3614, 0.588, 0.2643], ["Ge", 0.608, 0.9897, 0.5543], ["O", 0.7557, 0.1053, 0.7382], ["Ge", 0.8494, 0.4327, 0.8365], ["O", 0.8786, 0.5308, 0.5], ["O", 0.7944, 0.469, 0.2254], ["O", 0.9502, 0.6647, 0.5904], ["O", 0.8596, 0.4919, 0.897], ["Ge", 0.7996, 0.8271, 0.6846], ["O", 0.4469, 0.9122, 0.5223], ["O", 0.5151, 0.8917, 0.3908], ["O", 0.0059, 0.3007, 0.4945], ["Ti", 0.8039, 0.329, 0.3706], ["O", 0.2003, 0.2198, 0.5344], ["O", 0.3012, 0.8282, 0.7291], ["O", 0.032, 0.5138, 0.8287], ["Ge", 0.4091, 0.0402, 0.4998], ["Ge", 0.9958, 0.6236, 0.4535], ["H", 0.3614, 0.6263, 0.2324], ["H", 0.0788, 0.4204, 0.2266], ["H", 0.7461, 0.5148, 0.2394], ["H", 0.9981, 0.0726, 0.2276], ["H", 0.0309, 0.6958, 0.8911], ["H", 0.0064, 0.1586, 0.9296], ["H", 0.7753, 0.49, 0.9083], ["H", 0.4401, 0.0889, 0.8861]]}, "definitions": "The barrier for holes is the channel's valence edge less the insulator's, and that for electrons is the insulator's conduction edge less the channel's. By our own rule, the glass's valence edge passes over one filled level for every 20 anions, which in oxides usually puts it 0.2 to 0.7 eV under the highest, and with nitrogen can put it further. Its conduction edge passes over up to as many empty levels that are spread over fewer than ten atoms.", "run_times": ["r²SCAN and HSE06 on the channel in our DFT code, 2 runs (3 to 12 atoms): 22 to 28 s each on 16 vCPUs (AMD EPYC, Intel Xeon).", "melt, quench and vibrations of the glass with PET-MAD, 6 runs (114 atoms): 1,868 to 2,656 s each on 4 vCPUs (AMD EPYC).", "r²SCAN relaxation of the glass in our DFT code, 6 runs (114 atoms): 169 to 753 s each on 16 vCPUs (AMD EPYC).", "levels of the glass in our DFT code, once with HSE06 and twice with dielectric-dependent PBE0, 6 runs (114 atoms): 479 to 889 s each on 16 vCPUs (AMD EPYC, Intel Xeon).", "melt and quench of the film with PET-MAD, 16 runs (135 atoms): 2,053 to 2,672 s each on 4 vCPUs (AMD EPYC).", "relaxation of the sheet on the film with PET-MAD and D3, 16 runs (171 atoms): 471 to 652 s each on 4 vCPUs (AMD EPYC).", "r²SCAN+rVV10 relaxation of the stack in our DFT code, 16 runs (171 atoms): 88 to 171 s each on 16 vCPUs (AMD EPYC, Intel Xeon)."]}